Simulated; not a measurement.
{"formula": "YbFeO3", "space_group": "Pnma", "property": "the electronic and static permittivities, Born charges and optical vibrations at Γ", "method": {"name": "the dielectric response, starting from the crystal as relaxed in B3LYP", "program": "our DFT code", "run_in": "B3LYP", "as_run": ["Our DFT code calculated the response to a field and the vibrations at Γ by perturbation theory in B3LYP, for the relaxed crystal, in its magnetic order and averaged over that order's domains. The force constants come from a coarser k-mesh than usual, on which soft polar vibrations come out too soft."], "by_quantity": ["birefringence: B3LYP, of the electrons alone, at long wavelengths; in size", "refractive index: B3LYP, of the electrons alone, at long wavelengths"], "in_general": "Perturbation theory gives the electronic permittivity and, except in most magnets, the Born charges. Where it can't take the ground state's functional, another stands in. Harmonic vibrations give the ions' part. Against measurements, r²SCAN's electronic permittivity was typically 5% off (HSE06's 2%), at worst 31% high or 66% low, and the top frequency 3%. Across 120 crystals, r²SCAN's static permittivity was typically 4% off below 20, and 21% above. Our DFT code gives the electrons' response and force constants. A repeat uses VASP. Our own scripts take slopes where runs give only forces or Berry phases, impose symmetry and sum rules, find the modes, and apply Gonze and Lee's formulas."}, "notes": ["Our DFT code calculated the response to a field and the vibrations at Γ by perturbation theory in B3LYP, for the relaxed crystal, in its magnetic order and averaged over that order's domains. The force constants come from a coarser k-mesh than usual, on which soft polar vibrations come out too soft."], "values": {"electronic_permittivity": 5.4, "static_permittivity": 37.1, "refractive_index": 2.324, "birefringence": 0.047, "lowest_optical_vibration_at_Γ_in_cm⁻¹": 43, "highest_vibration_at_Γ_without_the_longitudinal_shift_in_cm⁻¹": 633, "highest_vibration_at_Γ_with_the_longitudinal_shift_in_cm⁻¹": 637}, "structure": {"cell": {"a": 5.591, "b": 7.67, "c": 5.273}, "sites": [["Yb", "4c", 0.0694, 0.25, 0.4779], ["Fe", "4a", 0, 0, 0], ["O", "4c", 0.4529, 0.25, 0.6219], ["O", "8d", 0.1952, 0.5632, 0.6933]], "relaxed_in": "B3LYP", "starting_structure": "a measured one from the Crystallography Open Database"}, "notes_on_the_results": {"notes": ["Electronic permittivity ε∞, with the ions held: 5.53 along a, 5.32 along b and 5.35 along c, with a mean of 5.40. Well below the gap and above the vibrations, the mean gives a refractive index of 2.324, and the birefringence is 0.047.", "Born charges in e, as means over directions: Yb +3.81, Fe +4.18, O1 −2.67 (principal values −3.31, −2.78 and −1.93), O2 −2.66 (principal values −3.44, −2.36 and −2.17).", "Static permittivity, with the ions free and the cell held: 27.7 along a, 55.5 along b and 28.0 along c, with a mean of 37.1. Of the 31.7 that the ions add to the mean, 11.5 comes from the vibration at 109 cm⁻¹ (kinetic energy 68% O and 24% Yb), 3.34 from that at 231 cm⁻¹ (70% Fe and 27% O) and 3.30 from that at 223 cm⁻¹ (56% O and 39% Fe). The lowest vibration that adds 0.1 or more is at 105 cm⁻¹ (81% Yb and 18% Fe), and adds 0.20. The polar vibrations' mean frequency, weighted by what each adds and taken over inverse squares, is 154 cm⁻¹.", "Optical vibrations at Γ, without the longitudinal shift, run from 43 to 633 cm⁻¹, and number 57. The lowest one's kinetic energy is 76% Yb and 16% O, and the highest one's 100% O. With the field that a long polar wave brings, the highest frequency in any direction is 637 cm⁻¹, and that vibration's kinetic energy is 82% O and 15% Fe."]}, "run_times": {"this_calculation": ["Our DFT code, B3LYP DFPT Γ-point phonons with their ground state (20 atoms, 24 k-points, spin-polarised): 4.5 h on 32 vCPUs (Intel Xeon).", "Our DFT code, B3LYP single point (20 atoms, 36 k-points, spin-polarised): 19 min on 16 vCPUs (AMD EPYC).", "Our DFT code, B3LYP DFPT permittivity and Born charges with their ground state (20 atoms, 36 k-points, spin-polarised): 67 min on 32 vCPUs (Intel Xeon).", "Together these used 185 vCPU-hours."]}}